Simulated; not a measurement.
{"reaction": "[WO₄]²⁻ + C₄H₆O₆ ⇌ [WO₂(C₄H₃O₆)(OH)(H₂O)]²⁻", "what": "Exchange of hydroxide, oxide or water for C₄H₆O₆, to give W(VI) with 1 × L-tartrate, at a net charge of −2", "ligand": {"name": "L-tartrate", "as_a_neutral_molecule": "C₄H₆O₆", "SMILES_without_its_movable_protons,_and_with_its_donors_numbered": "[O-:2]C(=[O:3])[C@H]([O-:1])[C@@H]([O-:6])C([O-:4])=[O:5]"}, "about": "An equilibrium in water at 25 °C and infinite dilution, of the sort that decides what wet etches, cleans and polishes dissolve and keep in solution. A complex here has one central atom, and is given in its lowest form found, with whatever number of bound waters that has. Ions and ligands are crossed to fill series, so many of these species would really precipitate, polymerise or react further, or form too slowly to be seen, and none of that is considered.", "series": ["Exchange of hydroxide, oxide or water for C₄H₆O₆, to give M(VI) with 1 × L-tartrate, at a net charge of −2", "Exchange of hydroxide, oxide or water for L, with a charge of 0, to give W(VI) with 1 × L, at a net charge of −2", "Exchange of hydroxide, oxide or water for C₄H₆O₆, to give W(VI) with n × L-tartrate, at a net charge of −2", "Exchange of hydroxide, oxide or water for C₄H₆O₆, to give W(VI) with 1 × L-tartrate, at a net charge of q"], "method": {"solvent": "There are two models of the water, both inside a continuum. The fuller one gives each solute 12 explicit outer waters, beyond any that are bound to its centre. The other has no outer waters. The continuum has no hydrogen bonds, and hydrates small or highly charged ions too weakly, so without outer waters a reaction that neutralises charge is often too favourable by many powers of ten.", "structures": "The learned potential OrbMol-v2, with a cheap continuum and corrections from DFT, searched the number of bound waters, the donors, the protons' places, the shape and the conformation. The lowest forms were then relaxed in B3LYP-D4 by PySCF, in C-PCM water with SMD's radii, with def2-SVP on H to F, def2-TZVP on heavier atoms (less the main groups' f functions), and diffuse functions on N, chalcogens and halogens. They were ranked by their free energy in ωB97M-V, the main method, less 8 kJ/mol for each bound water, which is our estimate of its gain from outer waters. The lowest was given outer waters, as were any close second and any likely form with one or two more bound waters, which may last only among outer ones. The lowest of those was then taken, by that method and the potential's vibrations, or by DFT's own where those were in doubt. It's used in every method. The model with no outer waters uses the form from which that cluster was begun, which needn't be its own lowest. Except under its clusters, a species is described below as it is with no outer waters.", "outer_waters": "The learned potential searched about 250 arrangements of the outer waters on that form, and B3LYP-D4 relaxed the whole of the likeliest cluster in which the solute keeps its protons and ligands. Its vibrations are from one-sided differences of DFT's forces, less the potential's estimate of their anharmonic error. A solute X has the chemical potential of X(H₂O)₁₂, less that of (H₂O)₁₂ at a twelfth of the liquid's concentration. One minimum so stands for the liquid's many arrangements. Bound waters may come off as it relaxes, which leaves more than 12 outer ones, and those further ones are subtracted at water's own chemical potential. The solute's conformation isn't searched again among the waters, so it may keep an inner hydrogen bond that they would really open. A free ligand, or an ion with only water's ligands, usually has the mean of two or three independent searches. Any CCSD(T) value with outer waters is ωB97M-V's, plus what CCSD(T) changes in the reaction without them, in which each proton is for this counted as H₃O⁺ less H₂O. There is none if a species has another form among the waters.", "free_energies": "All methods share the terms for nuclear motion: a rigid rotor with B3LYP-D4's unscaled harmonic vibrations, from differences of its forces, with Grimme's free-rotor entropy for modes under about 100 cm⁻¹. Small imaginary wavenumbers, which waters' nearly free turns often give, count as real. The terms include the spin's multiplicity and the symmetry number, which for a complex and its clusters is that of its donors on the nearest ideal polyhedron, halved if it's chiral and its ligand isn't. A linear complex has the whole molecule's, if that is larger. Other forms, conformers and orbital degeneracy aren't counted. Solutes are at 1 mol/L, and water is the pure liquid.", "stand_ins": "So it searched again, with a closed-shell element standing in for the centre, for the forms and outer waters of [WO₄]²⁻, and for the forms and outer waters of [WO₂(C₄H₃O₆)(OH)(H₂O)]²⁻. DFT relaxed both results with the real element, and the second was taken if it was clearly lower or a new form.", "energies": "Final energies are single points by PySCF, in the def2-TZVPD basis with density fitting, in SMD's continuum of water at 25 °C, with SMD18's radii for Br and I and at least 2 Å for each metal. Elements past Kr have def2's scalar-relativistic core potentials, and there is no other relativity, no spin–orbit coupling and no counterpoise correction. The second continuum is C-PCM, with 1.2 times the van der Waals radii (1.32 Å for H, and at least 2.4 Å for metals) and no surface tensions. The values in a vacuum are on the same structures. There most ions with two or more negative charges don't bind their last electrons, which only the basis holds in. CCSD(T) is a composite estimate of its basis limit in a vacuum, with ωB97M-V's solvation energy added: Hartree–Fock in quadruple zeta, MP2's correlation extrapolated from triple and quadruple zeta (both by PySCF), and Psi4's DLPNO-CCSD(T) less its local MP2 in triple zeta, with its normal cut-offs, but for a tight one on pairs and looser ones on triples. The bases are jun-cc-pV(n+d)Z for H, B to F and Al to Cl, cc-pwCVnZ for the d block, and aug-cc-pwCVnZ less its highest diffuse shell for the heavier p block, with core potentials from Cu on. The d block's outer cores and the heavier p block's d shells are correlated, and other cores are frozen. On 14 small reactions of ours, the local approximation was 0.014 eV (0.6% of their mean size) from canonical CCSD(T) on average, and at most 0.04 eV (3%), and bound every complex a little too weakly. The local approximation can err more for a metal's oxo ions than for other species. On seven such reactions it was within 0.04 eV of canonical CCSD(T) for four, and off by 1.0, 2.2 and 2.3 powers of ten for the rest, the last being for HMnO₄'s pKa with no outer waters, which it puts at −2.0 against the canonical −4.3 (about 50% off).", "water": "With outer waters, a water molecule's chemical potential is the step from (H₂O)₁₂ to (H₂O)₁₃, by the means of about 16 searches of each. Without them, it's that of one molecule in the continuum, at 55.34 mol/L.", "properties": "Charges, spins and Wiberg's bond orders are of ωB97M-V's orbitals in SMD, in intrinsic atomic orbitals that are built on the free atoms' Hartree–Fock orbitals. The frontier levels are that calculation's too, where the lowest empty one is often a diffuse state, and the dipole is about the centre of mass.", "tests": "Of 464 species that were searched again with twice the starts, 13 came out over 14 kJ/mol lower with outer waters, which is 2.5 powers of ten in a constant, and 13 as much higher. The largest fall was 25 kJ/mol. Of 925 searches of outer waters on ions that had several, 1 ended over 25 kJ/mol above their middle one, or the lower of two. Such a stray is left out, but wouldn't be noticed in a complex with a ligand, which nearly always has only one. In 189 reactions with no outer waters, ωB97M-V/def2-QZVPPD was 2.9 kJ/mol from the main method on average (4.2% of their free energies' mean size). In 189 reactions with no outer waters, ωB97M-V by Psi4 was 0.9 kJ/mol from the main method on average (1.3% of their free energies' mean size).", "runs": "The runs below include those on rival forms, whose warnings needn't apply to the forms that are used."}, "results": [{"model": "with 12 outer waters", "equation": "[WO₄]²⁻ + C₄H₆O₆ ⇌ [WO₂(C₄H₃O₆)(OH)(H₂O)]²⁻", "known_error": "We found too few measured constants of this sort to check it. As a rough guide, this is the check of our binding constants. Against 553 binding constants that were measured, or follow from measured constants, ωB97M-V's values with 12 outer waters were 2.5 powers of ten off on average (50% of their mean size), with a mean error of +1.8.", "scatter": "Independent searches of one solute's outer waters scatter by about 6 kJ/mol, which here is a standard deviation of about 1.3 in the value.", "log₁₀ K of exchange": {"ωB97M-V": 9.0, "PBE0-D3(BJ)": 6.2, "r²SCAN-D4": 6.9, "CCSD(T)": 7.8}, "agreement": "The 4 methods agree in sign, and span 2.8, or 31% of ωB97M-V's value. They share the structures and the model of the water, whose errors aren't in that spread."}, {"model": "with no outer waters", "equation": "[WO₄]²⁻ + C₄H₆O₆ ⇌ [WO₂(C₄H₃O₆)(OH)(H₂O)]²⁻", "known_error": "We found too few measured constants of this sort to check it. As a rough guide, this is the check of our binding constants. Against 553 binding constants that were measured, or follow from measured constants, ωB97M-V's values with no outer waters were 9.3 powers of ten off on average (185% of their mean size), with a mean error of +9.3.", "log₁₀ K of exchange": {"ωB97M-V": 13.4, "PBE0-D3(BJ)": 12.4, "r²SCAN-D4": 14.4, "LC-ωPBE-D3(BJ)": 13.6, "CCSD(T)": 12.2}, "agreement": "The 5 methods agree in sign, and span 2.2, or 16% of ωB97M-V's value. They share the structures and the model of the water, whose errors aren't in that spread.", "in_another_continuum": {"ωB97M-V in C-PCM": 18.1}}], "free_energy's_parts_kJ_per_mol": {"ωB97M-V energy in a vacuum": -364.2, "ωB97M-V SMD solvation": 241.2, "B3LYP-D4 nuclear motion, with spin and symmetry": 46.3, "total with no outer waters": -76.7, "ωB97M-V change to the model with outer waters": 25.5, "total with 12 outer waters": -51.2}, "species": [{"species": "[WO₄]²⁻", "spin": "singlet", "coordination_number": 4, "shape": "tetrahedral", "bonds_to_the_centre": [{"donor": "O", "B3LYP-D4_lengths_Å": [1.795, 1.795, 1.795, 1.795], "ωB97M-V_bond_orders": [1.31, 1.31, 1.31, 1.31]}], "ωB97M-V_charges_e": {"W": 1.99, "O, on average": -1.0}, "ωB97M-V_levels_eV": {"highest filled": -9.658, "lowest empty": 1.085}, "ωB97M-V_dipole_D": 0.0, "ωB97M-V_SMD_solvation_energy_kJ_per_mol": -933.3, "CCSD_T1_diagnostic": 0.0237, "B3LYP-D4_zero_point_energy_kJ_per_mol": 28.0, "B3LYP-D4_symmetric_stretch_of_the_bonds_to_the_centre_cm⁻¹": 911, "symmetry_number": 12, "searched": {"relaxations by the learned potential": 528, "constitutions ranked by DFT": 23, "forms that DFT began to relax": 11}, "its_clusters_with_outer_waters": [{"hydrogen_bonds_given_to_the_outer_waters": 0, "hydrogen_bonds_taken_from_them": 8, "ωB97M-V_charge_on_them_e": -0.57, "B3LYP-D4_bonds_to_the_centre_Å": {"O": [1.791, 1.792, 1.795, 1.796]}, "ωB97M-V_chemical_potential_less_that_with_no_outer_waters_kJ_per_mol": -34.4}, {"hydrogen_bonds_given_to_the_outer_waters": 0, "hydrogen_bonds_taken_from_them": 8, "ωB97M-V_charge_on_them_e": -0.56, "B3LYP-D4_bonds_to_the_centre_Å": {"O": [1.782, 1.79, 1.794, 1.812]}, "ωB97M-V_chemical_potential_less_that_with_no_outer_waters_kJ_per_mol": -26.1}, {"hydrogen_bonds_given_to_the_outer_waters": 0, "hydrogen_bonds_taken_from_them": 9, "ωB97M-V_charge_on_them_e": -0.61, "B3LYP-D4_bonds_to_the_centre_Å": {"O": [1.78, 1.789, 1.802, 1.805]}, "ωB97M-V_chemical_potential_less_that_with_no_outer_waters_kJ_per_mol": -30.8}]}, {"species": "C₄H₆O₆", "spin": "singlet", "the_ligands'_movable_protons_are_on": {"carboxyl O": 2, "alcohol O": 2}, "most_positive_proton": {"on": "O", "ωB97M-V_charge_e": 0.438, "B3LYP-D4_bond_length_Å": 0.977}, "ωB97M-V_most_negative_donor's_charge_e": -0.63, "ωB97M-V_levels_eV": {"highest filled": -10.452, "lowest empty": 0.773}, "ωB97M-V_dipole_D": 5.71, "ωB97M-V_SMD_solvation_energy_kJ_per_mol": -78.4, "CCSD_T1_diagnostic": 0.0147, "B3LYP-D4_zero_point_energy_kJ_per_mol": 299.2, "symmetry_number": 1, "searched": {"relaxations by the learned potential": 220, "constitutions ranked by DFT": 1, "forms that DFT began to relax": 5}, "its_clusters_with_outer_waters": [{"hydrogen_bonds_given_to_the_outer_waters": 3, "hydrogen_bonds_taken_from_them": 6, "ωB97M-V_charge_on_them_e": 0.05, "ωB97M-V_chemical_potential_less_that_with_no_outer_waters_kJ_per_mol": 4.9}, {"hydrogen_bonds_given_to_the_outer_waters": 4, "hydrogen_bonds_taken_from_them": 5, "ωB97M-V_charge_on_them_e": 0.13, "ωB97M-V_chemical_potential_less_that_with_no_outer_waters_kJ_per_mol": 5.6}, {"hydrogen_bonds_given_to_the_outer_waters": 3, "hydrogen_bonds_taken_from_them": 4, "ωB97M-V_charge_on_them_e": 0.14, "ωB97M-V_chemical_potential_less_that_with_no_outer_waters_kJ_per_mol": -3.9}]}, {"species": "[WO₂(C₄H₃O₆)(OH)(H₂O)]²⁻", "spin": "singlet", "coordination_number": 6, "shape": "distorted octahedral", "opposite_each_other": ["H₂O and O", "O and carboxyl O of C₄H₃O₆", "OH and alcohol O of C₄H₃O₆"], "bonds_to_the_centre": [{"donor": "alcohol O of C₄H₃O₆", "B3LYP-D4_lengths_Å": [1.958], "ωB97M-V_bond_orders": [0.71]}, {"donor": "carboxyl O of C₄H₃O₆", "B3LYP-D4_lengths_Å": [2.186], "ωB97M-V_bond_orders": [0.34]}, {"donor": "O", "B3LYP-D4_lengths_Å": [1.742, 1.753], "ωB97M-V_bond_orders": [1.63, 1.57]}, {"donor": "OH", "B3LYP-D4_lengths_Å": [1.942], "ωB97M-V_bond_orders": [0.76]}, {"donor": "H₂O", "B3LYP-D4_lengths_Å": [2.406], "ωB97M-V_bond_orders": [0.18]}], "ωB97M-V_charges_e": {"W": 2.04, "C₄H₃O₆": -2.12, "H₂O": 0.05, "OH": -0.44, "O, on average": -0.77}, "the_ligands'_movable_protons_are_on": {"alcohol O": 1}, "most_positive_proton": {"on": "O", "ωB97M-V_charge_e": 0.422, "B3LYP-D4_bond_length_Å": 0.97}, "ωB97M-V_levels_eV": {"highest filled": -9.692, "lowest empty": 0.872}, "ωB97M-V_dipole_D": 12.61, "ωB97M-V_SMD_solvation_energy_kJ_per_mol": -770.5, "CCSD_T1_diagnostic": 0.0197, "B3LYP-D4_zero_point_energy_kJ_per_mol": 327.9, "symmetry_number": 1, "searched": {"relaxations by the learned potential": 528, "constitutions ranked by DFT": 64, "forms that DFT began to relax": 18}, "other_forms": [{"form": "[WO₂(C₄H₃O₆)(OH)]²⁻", "spin": "singlet", "shape": "octahedral", "donors": {"carboxyl O of C₄H₃O₆": 2, "alcohol O of C₄H₃O₆": 1, "O": 2, "OH": 1}, "the_ligands'_movable_protons_are_on": {"alcohol O": 1}, "free_energy_above_it_with_no_outer_waters_kJ_per_mol": {"ωB97M-V": -15.7, "PBE0-D3(BJ)": -12.8, "r²SCAN-D4": -10.7, "LC-ωPBE-D3(BJ)": -17.9}}], "B3LYP-D4_harmonic_wavenumbers_cm⁻¹": "42 61 71 113 118 140 157 173 194 206 226 237 245 256 282 294 310 337 344 374 386 498 544 554 557 591 608 645 660 709 739 806 852 861 910 916 920 945 1005 1084 1143 1219 1260 1310 1340 1366 1369 1422 1621 1651 1677 3051 3059 3285 3497 3791 3796", "B3LYP-D4_atoms_Å": "W 0.000 0.000 0.000; O -0.971 1.457 1.309; C -1.129 2.664 0.881; O -1.709 3.562 1.496; C -0.519 2.900 -0.508; O 0.022 1.695 -0.980; C 0.539 4.008 -0.475; O 1.599 3.679 0.418; C 1.125 4.278 -1.883; O 2.381 4.190 -1.970; O 0.326 4.574 -2.802; H -1.335 3.237 -1.171; H 0.043 4.935 -0.138; O 1.800 1.078 1.177; O 0.097 -1.025 1.646; O -1.467 -0.728 -0.594; O 1.270 -0.725 -0.966; H 2.404 3.792 -0.137; H 1.805 2.044 0.942; H 0.738 -0.717 2.306; H 2.659 0.734 0.885", "forms_compared_with_outer_waters": {"about": "Each is from its own search, and as DFT left it. Their free energies are by ωB97M-V and the learned potential's vibrations, and are unsure by about 10 kJ/mol. ", "forms": [{"form": "[WO₂(C₄H₃O₆)(OH)(H₂O)]²⁻", "spin": "singlet", "shape": "octahedral", "donors": {"carboxyl O of C₄H₃O₆": 1, "alcohol O of C₄H₃O₆": 1, "H₂O": 1, "OH": 1, "O": 2}, "the_ligands'_movable_protons_are_on": {"alcohol O": 1}, "free_energy_kJ_per_mol": 0}, {"form": "[WO₂(C₄H₃O₆)(OH)]²⁻", "spin": "singlet", "shape": "octahedral", "donors": {"carboxyl O of C₄H₃O₆": 2, "alcohol O of C₄H₃O₆": 1, "O": 2, "OH": 1}, "the_ligands'_movable_protons_are_on": {"alcohol O": 1}, "free_energy_kJ_per_mol": 11}]}, "its_clusters_with_outer_waters": [{"hydrogen_bonds_given_to_the_outer_waters": 1, "hydrogen_bonds_taken_from_them": 9, "ωB97M-V_charge_on_them_e": -0.45, "B3LYP-D4_bonds_to_the_centre_Å": {"alcohol O of C₄H₃O₆": [1.973], "carboxyl O of C₄H₃O₆": [2.191], "O": [1.736, 1.759], "OH": [1.94], "H₂O": [2.324]}, "ωB97M-V_chemical_potential_less_that_with_no_outer_waters_kJ_per_mol": -2.7}], "the_first_cluster's_B3LYP-D4_atoms_Å": "W 0.000 0.000 0.000; O -1.013 1.494 1.243; C -1.119 2.696 0.798; O -1.744 3.609 1.349; C -0.385 2.928 -0.529; O 0.183 1.715 -0.959; C 0.661 4.044 -0.371; O 1.719 3.623 0.477; C 1.214 4.542 -1.722; O 2.476 4.516 -1.840; O 0.391 4.938 -2.576; H -1.138 3.276 -1.257; H 0.137 4.904 0.080; O 1.721 0.965 1.229; O -0.032 -1.058 1.626; O -1.508 -0.589 -0.628; O 1.202 -0.835 -0.976; H 2.537 3.810 -0.027; H 1.822 1.918 0.992; H 0.581 -0.809 2.334; H 2.627 0.553 1.151; O 1.239 5.198 -5.170; H 2.201 5.046 -5.042; H 0.890 5.117 -4.247; O -2.024 -2.982 2.040; H -2.815 -2.425 2.215; H -1.303 -2.331 1.910; O -4.165 -1.229 2.537; H -3.611 -0.493 2.909; H -4.728 -1.515 3.272; O 0.616 -1.271 -3.732; H 0.875 -0.425 -4.158; H 0.814 -1.136 -2.783; O 4.155 -0.134 1.006; H 4.187 -0.279 0.024; H 4.848 0.517 1.193; O 2.593 1.765 -2.454; H 2.829 2.702 -2.312; H 1.785 1.655 -1.906; O 1.392 1.211 -4.845; H 2.064 1.122 -5.538; H 1.893 1.484 -4.037; O 3.838 4.810 -4.195; H 3.361 4.718 -3.331; H 4.217 3.934 -4.362; O 0.853 7.764 -6.045; H 1.187 8.345 -5.347; H 1.004 6.847 -5.702; O 3.849 -0.566 -1.665; H 3.647 0.334 -2.005; H 2.944 -0.887 -1.455; O -3.391 3.333 3.537; H -2.779 3.464 2.772; H -3.014 3.866 4.253; O -2.489 0.696 3.466; H -2.908 1.566 3.655; H -1.914 0.903 2.696"}], "run_times": ["a search by a learned potential (OrbMol-v2, with a cheap continuum), with single points by B3LYP-D4 in C-PCM water in PySCF, 2 runs (3 to 14 atoms): 18 to 66 s each on 8 vCPUs (AMD EPYC).", "relaxation of the likeliest forms by B3LYP-D4 in C-PCM water, in PySCF, 5 runs (3 to 8 atoms): 17 to 74 s each on 4 vCPUs (AMD EPYC).", "a search by a learned potential (OrbMol-v2, with a cheap continuum), with single points and forces by B3LYP-D4 in C-PCM water in PySCF (14 atoms): 142 s on 8 vCPUs (AMD EPYC).", "a search by a learned potential (OrbMol-v2, with a cheap continuum and a closed-shell stand-in for the centre), with single points by B3LYP-D4 in C-PCM water in PySCF (14 atoms): 41 s on 8 vCPUs (AMD EPYC).", "a search by a learned potential (OrbMol-v2, with a cheap continuum and a closed-shell stand-in for the centre), with single points and forces by B3LYP-D4 in C-PCM water in PySCF (14 atoms): 165 s on 8 vCPUs (AMD EPYC).", "vibrations by B3LYP-D4 in C-PCM water, in PySCF, 2 runs (3 to 5 atoms): 5 to 69 s each on 4 vCPUs (AMD EPYC).", "def2-TZVPD single points in PySCF, in four functionals in SMD water, and in ωB97M-V also in C-PCM and a vacuum, 8 runs (3 to 18 atoms): 11 to 1,027 s each on 4 vCPUs (AMD EPYC).", "a search for forms with more bound waters by a learned potential (OrbMol-v2, with a cheap continuum), with single points by B3LYP-D4 in C-PCM water in PySCF, 2 runs (11 to 24 atoms): 37 to 92 s each on 8 vCPUs (AMD EPYC).", "a search of outer waters by a learned potential (OrbMol-v2, with a cheap continuum), 8 runs (41 to 57 atoms): 595 to 1,247 s each on 32 vCPUs (AMD EPYC, Intel Xeon).", "relaxation with outer waters by B3LYP-D4 in C-PCM water, in PySCF, 11 runs (41 to 54 atoms): 500 to 1,258 s each on 16 vCPUs (AMD EPYC, Intel Xeon).", "a search of outer waters by a learned potential (OrbMol-v2, with a cheap continuum), with a closed-shell stand-in for the centre, 5 runs (41 to 57 atoms): 392 to 1,743 s each on 32 vCPUs (AMD EPYC, Intel Xeon).", "vibrations with outer waters by B3LYP-D4 in C-PCM water, in PySCF, 12 runs (41 to 57 atoms): 1,348 to 3,326 s each on 32 vCPUs (AMD EPYC, Intel Xeon).", "def2-TZVPD single points in PySCF, in three functionals in SMD water, 6 runs (41 to 52 atoms): 569 to 1,033 s each on 16 vCPUs (AMD EPYC, Intel Xeon).", "a search by a learned potential (OrbMol-v2, with a cheap continuum), with single points by B3LYP-D4 in C-PCM water in PySCF (16 atoms): 230 s on 16 vCPUs (AMD EPYC).", "relaxation of the likeliest forms by B3LYP-D4 in C-PCM water, in PySCF, 3 runs (16 to 21 atoms): 200 to 711 s each on 8 vCPUs (AMD EPYC).", "vibrations by B3LYP-D4 in C-PCM water, in PySCF, 3 runs (16 to 21 atoms): 182 to 718 s each on 16 vCPUs (AMD EPYC).", "a search by a learned potential (OrbMol-v2, with a cheap continuum), with single points and forces by B3LYP-D4 in C-PCM water in PySCF (27 atoms): 637 s on 16 vCPUs (AMD EPYC).", "a search by a learned potential (OrbMol-v2, with a cheap continuum and a closed-shell stand-in for the centre), with single points and forces by B3LYP-D4 in C-PCM water in PySCF (27 atoms): 891 s on 16 vCPUs (Intel Xeon).", "def2-TZVPD single points in PySCF, in four functionals in SMD water, and in ωB97M-V also in C-PCM and a vacuum (21 atoms): 919 s on 8 vCPUs (Intel Xeon).", "def2-TZVPD single points in PySCF, in three functionals in SMD water, 2 runs (54 to 57 atoms): 969 to 1,260 s each on 32 vCPUs (Intel Xeon).", "relaxation with outer waters by B3LYP-D4 in C-PCM water, in PySCF, 2 runs (57 atoms): 1,597 to 1,700 s each on 32 vCPUs (AMD EPYC)."]}